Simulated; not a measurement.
{"formula": "C14H12N2O2", "space_group": "Pc", "property": "band gap under pressure", "method": {"name": "r²SCAN+rVV10, from cells of slightly less and more volume with the shape and atoms relaxed, at 0 K", "program": "dft", "known_error": "In our tests of r²SCAN on nine mostly stiff crystals without moments, the gap's dE/d ln V was on average 1.0 eV from the measured one and its dE/dP 7 meV per GPa, though a soft crystal's error per GPa can be many times that."}, "notes": ["Its molecules, chains or layers are only weakly bound to one another, so the modulus, and any slope per GPa, is rough.", "The remaining notes are on the crystal's structure and ground state.", "In a crystal of molecules, the gap in r²SCAN+rVV10 was typically 35 to 45% narrower than by G₀W₀ in our tests."], "caution": "Some of these results are doubtful; see the notes after them.", "values": {"gap_slope_with_pressure_meV_per_GPa": null, "gap_slope_with_log_volume_eV": null, "least_direct_gap_slope_with_log_volume_eV": -0.61, "hydrostatic_bulk_modulus_GPa": 10.9}, "structure": {"cell": {"a": 7.354, "b": 3.858, "c": 20.517, "beta": 105.45}, "sites": [["C", "2a", 0, 0.0834, 0], ["C", "2a", 0.0406, 0.0217, 0.4403], ["C", "2a", 0.1373, 0.2799, 0.0486], ["C", "2a", 0.2099, 0.357, 0.7138], ["C", "2a", 0.2424, 0.4299, 0.6512], ["C", "2a", 0.3498, 0.1902, 0.7624], ["C", "2a", 0.5151, 0.0964, 0.7462], ["C", "2a", 0.5314, 0.1687, 0.6816], ["C", "2a", 0.5203, 0.3293, 0.4753], ["C", "2a", 0.6971, 0.2108, 0.4634], ["C", "2a", 0.7446, 0.3093, 0.4043], ["C", "2a", 0.8246, 0.009, 0.512], ["C", "2a", 0.9142, 0.2169, 0.3915], ["C", "2a", 0.9658, 0.3303, 0.3288], ["H", "2a", 0.1043, 0.4548, 0.3422], ["H", "2a", 0.0782, 0.438, 0.7232], ["H", "2a", 0.1751, -0.0562, 0.4326], ["H", "2a", 0.2714, 0.3356, 0.0376], ["H", "2a", 0.332, 0.1354, 0.8122], ["H", "2a", 0.4917, 0.2433, 0.5229], ["H", "2a", 0.6274, 0.0361, 0.2824], ["H", "2a", 0.6556, 0.0896, 0.6661], ["H", "2a", 0.6436, 0.5298, 0.8688], ["H", "2a", 0.975, 0.1098, 0.2962], ["H", "2a", 0.8966, 0.2294, 0.095], ["H", "2a", 0.8619, 0.4885, 0.7993], ["O", "2a", 0.4088, 0.4805, 0.9363], ["O", "2a", 0.7826, 0.0906, 0.0682], ["N", "2a", 0.1034, 0.3848, 0.1042], ["N", "2a", 0.3991, 0.3328, 0.6349]], "relaxed_in": "r²SCAN+rVV10", "starting_structure": "a measured one from the Crystallography Open Database"}, "ground_state": {"method": "r²SCAN+rVV10", "program": "dft", "energy_above_hull_meV_per_atom": 219, "band_gap_eV": 2.27, "magnetic_order": "none"}, "notes_on_the_results": {"notes": ["With 2% less and more volume (steps of 0.02 in ln V), and the shape and atoms relaxed, the pressure changes by +0.25 and −0.19 GPa, which is a bulk modulus of 10.9 GPa. Each 1% of volume changes a by 0.08%, b by 1.03% and c by 0.08%, and the angles too.", "The r²SCAN+rVV10 gap changes by +51 meV when squeezed and by −31 meV when stretched. Those make no single slope. The squeezed side alone gives a dE/d ln V of −2.57 eV and the stretched side −1.56, and neither counts as a result.", "The least direct gap changes by +12 meV when squeezed and by −12 meV when stretched, so its dE/d ln V is −0.61 eV and its dE/dP is 55.4 meV per GPa.", "A slope of under 1 eV in the volume is within the method's error, so even its sign is unsure.", "The remaining notes are on the crystal's structure and ground state.", "Its volume ends 8% smaller and its cell's b ends 10% shorter than in the measured structure from which it began. The calculation leaves out thermal and zero-point expansion."]}, "run_times": {"this_property": ["r²SCAN+rVV10 relaxation in a fixed cell, 9 runs (60 atoms, 80 k-points): from 55 s (1 step) to 3.4 min (11 steps) on 16 vCPUs (Intel Xeon), summing to 18 min.", "r²SCAN+rVV10 single point with band energies, 3 runs (60 atoms, 18 k-points, bands at 39 k-points): 26 to 37 s each on 16 vCPUs (Intel Xeon), summing to 96 s.", "Together these used 5.2 vCPU-hours."]}}